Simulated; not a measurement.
{"title": "HBr splitting its H–Br bond, from starts over Ti and O, on bare rutile TiO₂(110)", "sort": "an etchant's dissociation", "process": "chemical etching, by neutral molecules or atoms in a vacuum, with no ions, light or solvent", "equation": "the surface + HBr(g) → Br (on 1 Ti) + H (on 1 O)", "notation": "A star marks an atom that is bound to the rest of the solid, a dot a dangling bond, and (g) one molecule or atom in the gas.", "surface": "bare rutile TiO₂(110).", "molecules": ["HBr, hydrogen bromide"], "series": [{"series": "A molecule parts over two of the surface's atoms (the proton's relay: none; the surface: bare rutile TiO₂(110); the atoms to which its halves are drawn: Ti and O)", "what_changes": "the etchant", "here": "HBr"}, {"series": "A molecule parts over two of the surface's atoms (the etchant: HBr; the proton's relay: none; the atoms to which its halves are drawn: a cation and O)", "what_changes": "the surface and its site", "here": "bare rutile TiO₂(110); Ti and O"}, {"series": "A molecule parts over two of the surface's atoms (the etchant: HBr; the proton's relay: none; the surface: bare rutile TiO₂(110); the atoms to which its halves are drawn: Ti and O; the earlier steps' gas: HBr)", "what_changes": "the number of earlier steps on that atom", "here": "0"}], "method": {"slab": "The slab was cut from the bulk crystal, with 3 trilayers, of which the lowest is held. Its back has split water, which stands in for the crystal below. For this record DFT relaxed all but the 54 held atoms of the slab's 126 (Ti₃₆H₁₂O₇₈), in a periodic cell of 10.97 by 10.97 Å at 72° (1.15 nm²) that is 25 Å high.", "dft": "Plane-wave PAW DFT, with a cutoff of 540 eV (around which the plane waves fade out), a 2×2 mesh of k-points shifted from Γ by 0.5 and 0.5 of a step, Gaussian smearing of 0.01 eV and a dipole correction. Each gas is one molecule in a box, at the same cutoff. Structures were converged on r²SCAN+rVV10's own forces, to 0.03 eV/Å unless a doubt says otherwise, by our optimiser, in which a learned potential only chooses the next point. Each energy is then a single point with a search for lower electronic states, magnetic ones included. The values in HSE06-D3(BJ), rev-vdW-DF2, RPBE and ωB97M-V are such single points on r²SCAN+rVV10's structures, and not those methods' own minima or saddles. RPBE has no dispersion term, so can put a state that dispersion binds, as it does a large adsorbed molecule, far too high.", "search": "Paths were searched with the potential PET-MAD (PET-MAD-S 1.6, learned from r²SCAN without spin), with D3(BJ) added. From 2 choices of reacting atoms it relaxed 80 poses with the bonds half made, tried to climb from 2 of them to saddles, and drove the bonds from 10 other starts, and found 10 paths, repeats included. One of the lowest paths was then tried in DFT. A lower path, or another reaction altogether, may exist. Any barrier between the gas and the path's start wasn't searched for in DFT. Beside those counts, a second search from 22 new starts, with another learned potential, offered DFT no further path.", "zero_point_terms": "They are harmonic, from the vibrations of 11 atoms at and around the reacting bonds, with all the others held."}, "known_errors": ["This sort of step hasn't been checked against measurements. Where 17 saddles from the same search were set against experiments, mostly for small molecules on silicon and metals, r²SCAN+rVV10's energy from the gas was off by 0.38 eV on average (70% of their mean size), and too low in 16.", "In a random 44 steps with a whole barrier, a harder search from another seed moved that by a mean 0.04 eV (3%), and lowered no highest saddle by over 0.05 eV, but in two it found only a barrier 0.3 or 0.5 eV (5 or 48%) higher. Of eight with a partial or stray path, it lowered one by 1.05 eV (75% of those barriers' mean). Of 11 with no barrier, it gave a saddle in one. ", "Energies are electronic ones, extrapolated to no smearing, with no zero-point, thermal or entropy terms and no spin–orbit coupling. They hold for this slab and coverage, and the slab's size wasn't varied for this case."], "doubts": ["Some of these results are doubtful; see the notes after them."], "reacting_bonds": {"mechanism_searched": "The molecule's Br is drawn towards Ti, but may end elsewhere. Its H is drawn towards O, but may end elsewhere.", "site_and_mechanism": "over two atoms that aren't bonded", "bonds_to_break": ["Br127–H128"], "pairs_that_the_search_drew_together": ["Ti97–Br127", "O121–H128"]}, "outcome": "No barrier was found along this path. DFT followed it downhill to the reacted state. It starts 0.27 eV below the reactants apart, with the gas's nearest atom 2.5 Å from one of the surface's.", "values": [{"quantity": "barrier from the path's start to its end", "definition": "No saddle was found, in r²SCAN+rVV10. The other methods didn't test that.", "eV": {"r²SCAN+rVV10": 0.0}}, {"quantity": "reaction energy", "definition": "The energy of the path's end less that of the reactants apart. It's negative where the step releases energy. The product is the minimum in which this path ends, and may not be the lowest.", "eV": {"r²SCAN+rVV10": -1.6, "HSE06-D3(BJ)": -1.72, "rev-vdW-DF2": -1.38, "RPBE": -0.74, "ωB97M-V": -1.6}, "agreement": "The slab's 4 methods with dispersion agree on the sign, and span 0.34 eV, or 21% of r²SCAN+rVV10's value. RPBE, without dispersion, has the same sign as r²SCAN+rVV10.", "zero_point_term_to_add_eV": {"r²SCAN+rVV10": 0.14}}], "notes": ["A separate search over sites and conformers found no product of this equation alone that lies more than 0.05 eV below this path's."], "states": {"about": "All of these are r²SCAN+rVV10's, unless a key names another method. An atom's number is its place in the cell, and a bonded neighbour is any atom within about 1.3 times the sum of the covalent radii, which at a saddle can be a mere contact. Energies count from the surface before the step, with any arriving gas far away. Stiff vibrations are the harmonic ones above 1300 cm⁻¹, of the atoms around the reacting bonds alone. A slab's gap and edges are those of the whole thin slab at its k-points, surface states and underside included, so they aren't the material's own. Those points omit Γ, so they can overstate even the slab's gap, and serve only to compare states. Where a molecule has no bound empty level, its LUMO is a state of its box. The dipole is the whole cell's, and is positive where its positive end is on top.", "in_order": [{"state": "the surface before the step", "is": "a minimum", "bonded_neighbours_Å": {"Ti97": "O85 1.80, O114 1.94, O109 1.94, O118 1.94, O117 1.94", "O121": "Ti108 1.82, Ti103 1.82"}, "bader_charges_e": {"Ti97": 2.33, "O121": -1.04}, "gap_eV": {"r²SCAN+rVV10": 2.38, "HSE06-D3(BJ)": 3.51}, "band_edges_from_the_vacuum_eV": {"r²SCAN+rVV10": {"highest_filled": -7.6, "lowest_empty": -5.22}, "HSE06-D3(BJ)": {"highest_filled": -8.34, "lowest_empty": -4.82}}, "dipole_e_Å": -0.52}, {"state": "the arriving gas", "is": "a molecule of HBr", "lengths_Å": {"Br127–H128": 1.42}, "stiff_vibrations_per_cm": [2637], "bonded_neighbours_Å": {"Br127": "H128 1.42", "H128": "Br127 1.42"}, "bader_charges_e": {"Br127": -0.13, "H128": 0.13}, "homo_lumo_gap_eV": {"r²SCAN+rVV10": 6.8, "HSE06-D3(BJ)": 7.31}}, {"state": "the path's start", "is": "no minimum, but the point from which DFT's free relaxation began, as the potential's search placed it", "energy_eV": -0.27, "lengths_Å": {"Br127–H128": 1.42, "Ti97–Br127": 4.32, "O121–H128": 2.54}}, {"state": "the path's end", "is": "a minimum", "energy_eV": -1.6, "lengths_Å": {"Br127–H128": 2.5, "Ti97–Br127": 2.44, "O121–H128": 0.97}, "stiff_vibrations_per_cm": [3597], "bonded_neighbours_Å": {"Ti97": "O118 1.94, O117 1.94, O109 1.96, O114 1.96, O85 2.16, Br127 2.44", "O121": "H128 0.97, Ti108 2.00, Ti103 2.00", "Br127": "Ti97 2.44", "H128": "O121 0.97"}, "bader_charges_e": {"Ti97": 2.29, "O121": -1.24, "Br127": -0.53, "H128": 0.61, "sum over the atoms from the gas": 0.08}, "gap_eV": {"r²SCAN+rVV10": 2.39, "HSE06-D3(BJ)": 3.32}, "dipole_e_Å": -0.6, "other_bonds_since_the_reactants": "O85–Ti97 parted"}]}, "structures": {"about": "Positions in Å of the reacting groups and the atoms that hold them, with the vacuum along +z. The minima and saddles are r²SCAN+rVV10's. The slab is periodic in its plane, so two bonded atoms may be printed a cell apart.", "the path's start": "O85 3.33 10.46 12.86; Ti97 3.33 10.46 14.66; Ti103 2.61 13.94 15.02; Ti108 0.22 12.20 15.02; O109 3.80 12.31 14.97; O114 1.41 10.56 14.97; O117 2.86 8.60 14.96; O118 5.24 10.34 14.96; O121 1.41 13.07 16.09; Br127 2.82 11.25 18.87; H128 2.01 12.34 18.45", "the path's end": "O85 3.33 10.45 12.86; Ti97 3.33 10.45 15.02; Ti103 2.69 14.01 14.89; Ti108 0.13 12.13 14.89; O109 3.80 12.34 14.88; O114 1.38 10.57 14.87; O117 2.85 8.57 14.91; O118 5.27 10.34 14.91; O121 1.44 13.03 16.11; Br127 3.25 10.55 17.45; H128 1.82 12.51 16.83"}, "notes_on_the_results": {"doubts": ["Binding on this face swings with the number of layers. On the bare slab, split water is bound about 0.1 eV (8%) more strongly than the mean for six and seven layers, and NH₃ within 2% of it. The slab's highest filled level lies in its lower half, about 0.3 eV inside the upper half's gap."]}, "run_times": ["search for the step's paths with the learned potential PET-MAD and D3(BJ) (128 atoms): 326 s on 16 vCPUs (AMD EPYC).", "starts for a second search with the learned potential PET-MAD and D3(BJ) (128 atoms): 386 s on 8 vCPUs (AMD EPYC).", "searches for saddles and their ends with a learned potential, and not DFT (128 atoms): 10 s on one shared H100.", "r²SCAN+rVV10 relaxation, with the learned potential PET-MAD choosing the steps, 2 runs (126 to 128 atoms): 69 to 124 s each on 16 vCPUs (AMD EPYC, Intel Xeon 6975P-C).", "r²SCAN+rVV10 single point, with a search for lower electronic states, 4 runs (126 to 128 atoms): 163 to 348 s each on 16 vCPUs (AMD EPYC, Intel Xeon).", "r²SCAN+rVV10 relaxation of a molecule in the DFT code, with the learned potential PET-MAD choosing the steps (2 atoms): 13 s on 8 vCPUs (AMD EPYC).", "r²SCAN+rVV10 single point of a molecule in the DFT code, with a search for lower electronic states (2 atoms): 16 s on 8 vCPUs (AMD EPYC).", "r²SCAN+rVV10 search for saddles and their ends in the DFT code, with the learned potential PET-MAD choosing the steps (128 atoms): 364 s on 16 vCPUs (Intel Xeon).", "search for the lowest product with the learned potential PET-MAD and D3(BJ) (128 atoms): 429 s on 16 vCPUs (AMD EPYC).", "rev-vdW-DF2 single point of a molecule in the DFT code, with a search for lower electronic states (2 atoms): 11 s on 8 vCPUs (AMD EPYC).", "RPBE single point of a molecule in the DFT code, with a search for lower electronic states (2 atoms): 6 s on 8 vCPUs (AMD EPYC).", "HSE06-D3(BJ) single point of a molecule in the DFT code, with a search for lower electronic states (2 atoms): 13 s on 8 vCPUs (AMD EPYC).", "ωB97M-V single point of a molecule in the DFT code, with a search for lower electronic states (2 atoms): 33 s on 8 vCPUs (AMD EPYC).", "rev-vdW-DF2 single point, with a search for lower electronic states, 2 runs (126 to 128 atoms): 87 to 122 s each on 16 vCPUs (AMD EPYC).", "RPBE single point, with a search for lower electronic states, 2 runs (126 to 128 atoms): 186 to 194 s each on 16 vCPUs (Intel Xeon).", "HSE06-D3(BJ) single point, with a search for lower electronic states, 2 runs (126 to 128 atoms): 1,158 to 1,221 s each on 16 vCPUs (AMD EPYC, Intel Xeon).", "ωB97M-V single point, with a search for lower electronic states, 2 runs (126 to 128 atoms): 4,138 to 9,147 s each on 16 vCPUs (AMD EPYC, Intel Xeon).", "r²SCAN+rVV10 force constants by finite differences in the DFT code, 2 runs (126 to 128 atoms): 1,744 to 4,758 s each on 16 vCPUs (Intel Xeon).", "r²SCAN+rVV10 force constants by finite differences in the DFT code (2 atoms): 20 s on 8 vCPUs (AMD EPYC)."]}